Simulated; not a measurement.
{"subject": "Diffusion of one V adatom on bare monoclinic ZrO₂(-111)", "series": ["Adatoms on bare monoclinic ZrO₂(-111), in which the adatom changes", "V adatoms on bare faces of compounds and semiconductors, in which the substrate changes"], "substrate": "The cell has Zr₃₆O₇₂ and one adatom, in 11.97 × 12.18 Å at 114°, and is 24.3 Å high. The slab was cut from the bulk crystal, with 3 trilayers, of which the lowest is held. Its back is bare. Its lattice constants are r²SCAN+rVV10's. The clean slab was relaxed in each semilocal method, also from one random shake, which found nothing lower by over 0.02 eV.", "method": {"r²SCAN+rVV10": "Plane-wave PAW in the DFT code, with a cutoff of 570 eV (the middle of a smooth one), 2 × 2 k-points centred on Γ, Gaussian smearing of 0.01 eV extrapolated to zero, and a dipole correction. Spin is collinear, with a free moment. Each site and saddle is converged to 0.03 eV/Å on DFT's own forces, and each saddle's DFT curvature along its path is negative or nearly zero, unless a doubt says otherwise. Forces had an SCF tolerance of 1e-6 eV an atom, which is looser than the default. Each energy had the default, and the program's search for lower electronic states.", "rev-vdW-DF2": "Converged in the same way in the same cell, with a cutoff of 510 eV. r²SCAN+rVV10's points didn't give its barriers, so it had a search of its own, from those paths.", "PBEsol": "Converged in the same way in the same cell, with a cutoff of 510 eV. r²SCAN+rVV10's points didn't give its barriers, so it had a search of its own, from those paths.", "HSE06+D3(BJ)": "Single points on r²SCAN+rVV10's structures, at 510 eV, with the search for lower electronic states. D3 has its published weights, under which its coefficients can jump along a path, so the barriers are HSE06's without it. Only each route's highest saddle was repeated.", "search": "The learned potential PET-OMat-S v1.0.0, corrected to this case's 340 r²SCAN+rVV10 points, proposed the structures. From 30 unlike places it found 23 sites and traced 40 paths between sites. Exchange with the surface's atoms isn't covered. Every energy here is DFT's, but which sites a saddle joins, and the stability of each point in other directions, rest on that corrected potential. Its last rounds also let routes stop at minima beneath the surface that lie above the lowest site, and those then count among its sites.", "left_out": "The energies have no zero-point or thermal part, and no spin–orbit coupling. The cell is neutral, and the surface has no defects but those named."}, "known_errors": ["Against 87 measured barriers on flat faces, mostly of metals, r²SCAN+rVV10's median error is 26% (0.08 eV), more often too high than too low, which misses our mark of 20%. Between cases that share an adatom or a substrate and differ by over 0.1 eV, it has the right order in 169 of 186 pairs, with a mean error of 47% of the mean difference. The measurements have errors too, and those of different laboratories sometimes differ severalfold. Only 9 of them aren't on metals (Ge(001), Si(001), TiO2(110), graphene), and there the median error is 31% (0.09 eV), or 26% in PBEsol.", "Against 26 measured adsorption energies of metal atoms, nearly all on metals, r²SCAN+rVV10's median error is 26% (0.53 eV; always guessing the measured median gives 15%), and it binds too strongly in 21. That misses our mark of 10%.", "A harder search from other starts, begun on another potential, was made for 19 random cases of this sort (4 slower ones, on the less symmetric faces above all, had not ended, and may do worse). It changed 1 of 18 barriers by over 0.03 eV (+0.12 eV), and 3 more had a value in only one of the searches. Rearranged structures are only met by chance, and it met one over 0.1 eV below the usual search's lowest in 4 of those cases. In one its lowest site was 0.1 eV (3%) lower.", "Thicker or wider slabs of this sort weren't tried with an adatom."], "meanings": "An adsorption energy is from the clean slab and the free atom, and is negative where the atom binds. A barrier for hopping is the highest saddle on the lowest route that was found from the adatom's lowest site to a copy of it, less that site's energy. A structure counts as rearranged, and not as a site, if an atom of the slab has left its place, or if the adatom lies over 2 Å below where it would touch the slab from above (by covalent radii).", "doubts": ["Some of these results are doubtful; see the notes after them."], "energies_eV": {"barrier for hopping, in the easiest direction": {"r²SCAN+rVV10": 1.124, "HSE06": 1.204}, "barrier for hopping, in any other direction": {"r²SCAN+rVV10": 1.143, "HSE06": 1.248}, "adsorption energy": {"r²SCAN+rVV10": -2.601, "rev-vdW-DF2": -2.833, "PBEsol": -3.089, "HSE06+D3(BJ)": -2.515}}, "not_found": ["rev-vdW-DF2 has no barrier for hopping in the easiest direction, as its search ended with no route whose site and highest saddle it had both matched to converged ones.", "PBEsol has no barrier for hopping in the easiest direction, as its search ended with no route whose site and highest saddle it had both matched to converged ones."], "agreement_between_methods": ["The barrier for hopping spans 0.080 eV among these 2 methods, or 7% of their mean size.", "The adsorption energy spans 0.574 eV among these 4 methods, or 21% of their mean size.", "They agree on the sign of each energy that more than one of them gives."], "rates_per_second": {"about": "At 25, 100, 250 and 400 °C, for crossing one copy of that saddle from the site that its barrier counts from, by transition-state theory with no tunnelling or recrossing. Every method takes r²SCAN+rVV10's prefactors, which treat the adatom alone, on a held slab, as a quantum harmonic oscillator. The prefactors haven't been checked against measurements, and an error of 0.1 eV in a barrier changes a rate 49-fold at 25 °C and 5.6-fold at 400 °C.", "hopping, in the easiest direction": {"prefactor": "1.3e13, 1.2e13, 1.2e13, 1.2e13 (from vibrations of 4.5, 6.8 and 7.2 THz at the site, and 3.1 and 6.1 THz across the saddle)", "r²SCAN+rVV10": "1.3e-6, 8.2e-3, 1.8e2, 4.6e4", "HSE06": "5.7e-8, 6.8e-4, 3.0e1, 1.2e4", "fastest_over_slowest": "23, 12, 5.9, 4"}, "hopping, in any other direction": {"prefactor": "1.3e13, 1.2e13, 1.2e13, 1.2e13 (assumed to be that for hopping in the easiest direction, so these rates may be tenfold off or more)", "r²SCAN+rVV10": "6.1e-7, 4.5e-3, 1.2e2, 3.3e4", "HSE06": "1.0e-8, 1.7e-4, 1.1e1, 5.4e3", "fastest_over_slowest": "60, 26, 10, 6.1"}}, "routes_in_r²SCAN+rVV10": {"barrier for hopping, in the easiest direction": "On the corrected potential the route has 11 moves, of 0.6, 2.0, 1.7, 0.9, 0.5, 0.7, 2.8, 2.3, 1.7, 2.0 and 0.6 Å, and advances by (5.7, -3.7) Å.", "barrier for hopping, in any other direction": "On the corrected potential the route has 5 moves, of 1.8, 3.7, 1.7, 2.0 and 0.6 Å, and advances by (-0.7, -7.4) Å."}, "sites_and_saddles_in_r²SCAN+rVV10": {"lowest site": {"nearest_neighbours_A": "1 O at 1.94, 1 O at 1.98, 1 Zr at 2.89, 1 Zr at 2.90", "height_over_the_clean_slab's_outermost_atom_A": 0.84, "most_displaced_atom_of_the_slab": "O, by 1.18 Å, with its neighbours 1 V at 1.94, 1 Zr at 2.07, 1 Zr at 2.20 Å", "adatom's_Bader_charge_e": 0.7, "adatom's_Hirshfeld_moment_muB": 2.75, "cell's_moment_muB": 3.0, "highest_filled_and_lowest_empty_level_at_the_sampled_k_points_from_the_vacuum_eV": {"r²SCAN+rVV10": [-3.68, -2.68], "HSE06+D3(BJ)": [-3.82, -2.27]}, "atoms_around_the_adatom_A": "V 0.00 0.00 0.00; O -1.40 1.11 -0.76; O 1.51 1.01 -0.80; Zr -0.30 -2.14 -1.93; Zr 0.16 2.27 -1.79; O 1.71 -1.36 -2.12; Zr -2.88 0.68 -2.15; Zr 2.83 0.34 -2.33; O -2.29 -1.32 -2.63; O 1.18 1.40 -3.33; O -1.59 2.20 -3.04; O -1.59 -3.60 -1.24"}, "saddle of the hop in the easiest direction": {"energy_over_the_lowest_site_eV": 1.124, "nearest_neighbours_A": "1 O at 2.10, 1 O at 2.33, 1 Zr at 2.86, 1 Zr at 2.98", "height_over_the_clean_slab's_outermost_atom_A": 1.25, "most_displaced_atom_of_the_slab": "O, by 0.16 Å", "adatom's_Bader_charge_e": 0.36, "adatom's_Hirshfeld_moment_muB": 4.1, "cell's_moment_muB": 5.0, "highest_filled_and_lowest_empty_level_at_the_sampled_k_points_from_the_vacuum_eV": {"r²SCAN+rVV10": [-3.65, -3.04], "HSE06+D3(BJ)": [-3.84, -2.7]}, "adatom's_rough_share_of_the_motion_along_the_path": 0.82, "atoms_around_the_adatom_A": "V 0.00 0.00 0.00; O -1.34 -0.11 -1.62; O 1.12 -0.27 -2.02; Zr -0.13 1.56 -2.39; Zr -0.20 -2.05 -2.16; O 1.35 -2.92 -1.27; O 1.87 2.06 -2.55; Zr 3.02 0.22 -2.68; O -0.74 3.57 -1.81; Zr -3.22 0.01 -2.68"}, "saddle of the hop in another direction": {"energy_over_the_lowest_site_eV": 1.143, "nearest_neighbours_A": "1 O at 2.20, 1 O at 2.25, 1 Zr at 2.83, 1 Zr at 2.89", "height_over_the_clean_slab's_outermost_atom_A": 0.89, "most_displaced_atom_of_the_slab": "O, by 0.25 Å", "adatom's_Bader_charge_e": 0.38, "adatom's_Hirshfeld_moment_muB": 4.02, "cell's_moment_muB": 5.0, "highest_filled_and_lowest_empty_level_at_the_sampled_k_points_from_the_vacuum_eV": {"r²SCAN+rVV10": [-3.72, -3.1], "HSE06+D3(BJ)": [-3.87, -2.61]}, "adatom's_rough_share_of_the_motion_along_the_path": 0.44, "atoms_around_the_adatom_A": "V 0.00 0.00 0.00; O 0.05 0.82 -2.04; O -0.66 -1.46 -1.58; Zr 1.29 -1.03 -2.30; Zr -2.02 0.28 -2.04; O 0.18 3.27 -0.88; Zr 1.31 2.49 -2.31; O -3.16 -1.31 -1.37; O -2.58 2.32 -1.43; O 3.19 -1.44 -1.49; O 2.44 0.58 -3.02; Zr -1.98 -3.20 -1.78"}, "other site 1": {"energy_over_the_lowest_site_eV": 0.036, "nearest_neighbours_A": "1 O at 1.91, 1 O at 1.94, 1 Zr at 2.62", "height_over_the_clean_slab's_outermost_atom_A": 0.87, "most_displaced_atom_of_the_slab": "O, by 0.66 Å", "adatom's_Bader_charge_e": 0.74, "adatom's_Hirshfeld_moment_muB": 2.79, "cell's_moment_muB": 3.0, "highest_filled_and_lowest_empty_level_at_the_sampled_k_points_from_the_vacuum_eV": {"r²SCAN+rVV10": [-3.65, -2.71]}, "atoms_around_the_adatom_A": "V 0.00 0.00 0.00; O -1.33 -0.90 -1.03; O 1.65 0.60 -0.83; Zr 0.18 1.83 -1.86; O 1.51 -1.89 -1.99; Zr -0.51 -2.59 -2.01; Zr 2.75 -0.23 -2.33; O 1.11 0.73 -3.36; Zr -2.95 -0.03 -2.19; O -1.68 1.50 -2.93; O -1.00 3.56 -1.39; O 1.53 3.37 -1.56"}, "other site 2": {"energy_over_the_lowest_site_eV": 0.57, "nearest_neighbours_A": "1 O at 2.06, 1 O at 2.07, 1 O at 2.87, 1 Zr at 2.90, 1 Zr at 2.96, 1 O at 3.25, 1 Zr at 3.46", "height_over_the_clean_slab's_outermost_atom_A": 0.85, "most_displaced_atom_of_the_slab": "O, by 0.16 Å", "adatom's_Bader_charge_e": 0.57, "adatom's_Hirshfeld_moment_muB": 3.74, "cell's_moment_muB": 5.0, "highest_filled_and_lowest_empty_level_at_the_sampled_k_points_from_the_vacuum_eV": {"r²SCAN+rVV10": [-3.33, -2.77]}, "atoms_around_the_adatom_A": "V 0.00 0.00 0.00; O 0.91 -1.40 -1.22; O -1.86 -0.42 -0.81; O 0.20 0.61 -2.79; Zr -0.84 -1.36 -2.42; Zr 2.25 0.23 -1.90; O 1.74 2.31 -1.49; Zr -0.23 2.62 -2.24; O -2.20 2.08 -1.87; Zr -3.47 0.42 -1.75; O -2.05 -2.95 -1.99; O 3.45 -1.59 -1.75"}, "other site 3, beneath the surface": {"energy_over_the_lowest_site_eV": 0.6, "place": "beneath the surface", "nearest_neighbours_A": "2 O at 2.06, 1 O at 2.11, 1 O at 2.12, 1 O at 2.18, 1 O at 2.20, 1 Zr at 2.61, 1 Zr at 2.62, 1 O at 2.79, 1 Zr at 2.80, 1 Zr at 2.82, 1 Zr at 2.86, 1 Zr at 2.99", "height_over_the_clean_slab's_outermost_atom_A": -2.61, "most_displaced_atom_of_the_slab": "O, by 0.51 Å", "adatom's_Bader_charge_e": 1.18, "adatom's_Hirshfeld_moment_muB": 0.98, "cell's_moment_muB": 1.0, "highest_filled_and_lowest_empty_level_at_the_sampled_k_points_from_the_vacuum_eV": {"r²SCAN+rVV10": [-3.44, -2.67]}, "atoms_around_the_adatom_A": "V 0.00 0.00 0.00; O -1.23 -1.58 0.49; O 0.91 1.77 -0.53; O 0.44 -0.93 -1.84; O -0.48 0.29 2.05; O 1.81 0.01 1.21; O -1.90 0.40 -1.02; Zr 0.62 -1.76 1.82; Zr 0.74 1.99 1.54; O -1.34 2.35 0.68; Zr -2.48 0.38 1.25; Zr -1.55 -1.62 -1.70; Zr 1.77 0.70 -2.14; Zr -0.98 2.44 -1.43; O 1.49 -2.65 0.18; O -0.02 1.52 -3.05; O 3.55 0.57 -0.94; Zr 1.58 -2.86 -1.88; O -0.41 -3.43 -1.67; Zr 3.83 0.60 1.15; O 2.81 2.33 1.78; O 2.88 -1.22 -2.67; Zr -2.46 -3.12 1.21; O -3.59 -1.33 1.65"}}, "in_the_other_searches": {"rev-vdW-DF2": {"lowest site": {"nearest_neighbours_A": "1 O at 1.88, 1 O at 1.91, 1 Zr at 2.60", "size_of_the_adatom's_moment_muB": 2.5}}, "PBEsol": {"lowest site": {"nearest_neighbours_A": "1 O at 1.85, 1 O at 1.90, 1 Zr at 2.58", "size_of_the_adatom's_moment_muB": 2.45}}}, "clean_surface": {"band_edges_on_a_Γ_centred_2x2_mesh_from_the_vacuum_eV": {"r²SCAN+rVV10": [-6.85, -2.73], "HSE06+D3(BJ)": [-7.54, -2.34]}, "the_same_at_the_k_points_of_the_adatom's_runs,_which_can_miss_the_edges": {"r²SCAN+rVV10": [-6.85, -2.73], "HSE06+D3(BJ)": [-7.54, -2.34]}}, "free_atom": {"moment_muB": {"r²SCAN+rVV10": 5.0, "rev-vdW-DF2": 5.0, "PBEsol": 5.0, "HSE06+D3(BJ)": 5.0}, "has_fractional_occupations_in": ["rev-vdW-DF2", "PBEsol"], "note": "Each is that method's lowest state, while the real atom has 3 unpaired electrons (by ASE's table)."}, "notes_on_the_results": {"doubts": ["The search in r²SCAN+rVV10 ended with a site or path that DFT hadn't converged and that might change a barrier.", "In r²SCAN+rVV10 the routes are those of an earlier round of the search. The last round's corrected potential lost one of them, or put its site or top at a point that DFT hadn't converged, within 0.1 eV.", "r²SCAN+rVV10 converged on a lower saddle than the one given, which the search's last paths don't include, so it may have missed a lower route.", "In r²SCAN+rVV10 and HSE06+D3(BJ) the spin differs between a site and its saddle. The barrier assumes that it changes freely, and a crossing of the two states elsewhere on the path could lie higher."]}, "run_times": ["r²SCAN+rVV10 relaxation of a clean slab (108 atoms): 218 s on 16 vCPUs (AMD EPYC).", "search for sites and paths on the learned potential PET-OMat-S v1.0.0 (109 atoms): 2,752 s on 16 vCPUs (AMD EPYC).", "r²SCAN+rVV10 single points that steer the search in the DFT code, 31 runs (109 atoms): 401 to 1,401 s each on 16 vCPUs (AMD EPYC, AMD EPYC 9755, Intel Xeon, Intel Xeon 6975P-C).", "search for sites and paths on the learned potential PET-OMat-S v1.0.0, corrected to the DFT points so far, 24 runs (109 atoms): 1,422 to 18,111 s each on 16 vCPUs (AMD EPYC, Intel Xeon).", "r²SCAN+rVV10 points that settle a minimum, and its search for lower states, in the DFT code (109 atoms): 1,176 s on 16 vCPUs (AMD EPYC).", "r²SCAN+rVV10 points that settle a saddle, and its search for lower states, in the DFT code, 8 runs (109 atoms): 1,040 to 9,142 s each on 16 vCPUs (AMD EPYC, Intel Xeon).", "r²SCAN+rVV10 single points that steer the search in the DFT code, 15 runs (109 atoms): 16 to 37 s each on one H100.", "r²SCAN+rVV10 points that settle a saddle, and its search for lower states, in the DFT code, 23 runs (109 atoms): 49 to 183 s each on one H100.", "r²SCAN+rVV10 points that settle a minimum, and its search for lower states, in the DFT code, 5 runs (109 atoms): 54 to 124 s each on one H100.", "r²SCAN+rVV10 single point of a clean slab, with the search for lower states, in the DFT code (108 atoms): 150 s on 16 vCPUs (AMD EPYC).", "r²SCAN+rVV10 states of a free atom in the DFT code (1 atoms): 83 s on 8 vCPUs (AMD EPYC).", "r²SCAN+rVV10 single point of a clean slab, for its band edges, in the DFT code (108 atoms): 8 s on one H200.", "r²SCAN+rVV10 single points for the adatom's vibrations in the DFT code, 2 runs (109 atoms): 46 to 53 s each on one H100.", "rev-vdW-DF2 relaxation of a clean slab, 2 runs (108 atoms): 67 to 206 s each on 16 vCPUs (AMD EPYC).", "rev-vdW-DF2 single point of a clean slab, with the search for lower states, in the DFT code (108 atoms): 173 s on 16 vCPUs (AMD EPYC).", "rev-vdW-DF2 states of a free atom in the DFT code (1 atoms): 82 s on 8 vCPUs (AMD EPYC).", "rev-vdW-DF2 points that settle a minimum, and its search for lower states, in the DFT code, 2 runs (109 atoms): 45 to 49 s each on one H100.", "rev-vdW-DF2 points that settle a saddle, and its search for lower states, in the DFT code, 3 runs (109 atoms): 48 to 80 s each on one H100.", "rev-vdW-DF2 single points that steer the search in the DFT code, 12 runs (109 atoms): 19 to 29 s each on one H100.", "PBEsol relaxation of a clean slab, 2 runs (108 atoms): 64 to 181 s each on 16 vCPUs (AMD EPYC).", "PBEsol single point of a clean slab, with the search for lower states, in the DFT code (108 atoms): 227 s on 16 vCPUs (Intel Xeon).", "PBEsol states of a free atom in the DFT code (1 atoms): 27 s on 8 vCPUs (AMD EPYC).", "PBEsol points that settle a minimum, and its search for lower states, in the DFT code, 2 runs (109 atoms): 45 to 56 s each on one H100.", "PBEsol points that settle a saddle, and its search for lower states, in the DFT code, 3 runs (109 atoms): 45 to 279 s each on one H100.", "PBEsol single points that steer the search in the DFT code, 12 runs (109 atoms): 16 to 25 s each on one H100.", "HSE06+D3(BJ) single point of a clean slab, with the search for lower states, in the DFT code (108 atoms): 49 s on one H200.", "HSE06+D3(BJ) states of a free atom in the DFT code (1 atoms): 191 s on 8 vCPUs (Intel Xeon).", "HSE06+D3(BJ) single point of a clean slab, for its band edges, in the DFT code (108 atoms): 12 s on one H200.", "HSE06+D3(BJ) single points, with the search for lower states, in the DFT code (109 atoms): 228 s on one H100."]}